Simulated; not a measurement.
{"formula": "NiMnSnTe3", "space_group": "Cmcm", "property": "magnetocrystalline anisotropy and orbital moments", "method": {"name": "r²SCAN with spin–orbit coupling, in the projected form, by second variation, summed by tetrahedra, without the spins' canting", "program": "dft", "known_error": "On 20 ferromagnetic metals in our tests, given their measured structures and orders, it had the measured easy direction for 16 and the anisotropy constant within a factor of two for 10, but another order can reverse its sign. r²SCAN has no unique form for spins that can tilt. On 60 random magnets with small cells, in the DFT code but with smearing, older PAW data and coarser k-meshes, the spin–orbit part in its multicollinear form, which we trust less, differed from the projected form's by a median of 21%, and had the other sign for 6."}, "notes": ["The anisotropy field is 2K/M, the magnetic hardness is √(K/μ₀M²), and the bound on the energy product is for a coercivity as large as that field.", "The anisotropy is for 0 K, and includes the dipolar energy. We haven't tested the orbital moments against measurements.", "An element's sites are numbered as they come in the structure.", "The remaining notes are on the crystal's structure and ground state.", "r²SCAN+rVV10 can give a metal moments that are too large, or that the real one lacks, and can choose the wrong order."], "caution": "The crystal's structure or ground state is in some doubt; see the notes after the results.", "structure": {"cell": {"a": 3.881, "b": 13.925, "c": 10.891}, "sites": [["Ni", "4c", 0, 0.3643, 0.25], ["Mn", "4a", 0, 0, 0], ["Sn", "4c", 0, 0.7419, 0.25], ["Te", "4c", 0, -0.0094, 0.25], ["Te", "8f", 0, 0.3613, 0.0137]], "relaxed_in": "r²SCAN+rVV10", "starting_structure": "a calculated one from the Open Quantum Materials Database"}, "values": {"anisotropy_constant_MJ_per_m3": 0.76, "anisotropy_energy_meV_per_magnetic_atom": 0.7, "easy_axis": "c", "hard_axis": "b", "direction_is_clear_of_the_k_point_error": true, "anisotropy_field_T": 6.4, "magnetic_hardness_parameter": 3.29, "bound_on_the_energy_product_kJ_per_m3": 18, "spin_magnetisation_T": 0.3, "orbital_moments_μB": {"spins along c": {"Mn": 0.057, "Te1": 0.008, "Te2": 0.033}, "spins along a": {"Mn": 0.035, "Te1": 0.017, "Te2": 0.011}}}, "ground_state": {"method": "r²SCAN+rVV10", "program": "dft", "energy_above_hull_meV_per_atom": 93, "magnetic_order": "ferromagnetic"}, "notes_on_the_results": {"notes": ["Spin–orbit coupling is added to the collinear state by second variation. In r²SCAN the spin moments within atomic spheres are Mn 3.92, Te1 −0.05, Te2 −0.09 μB.", "The easiest direction is c. Spins along a cost 0.70 meV per magnetic atom more, and along b, the hardest, 1.15. The barrier between the first two is K = 0.76 MJ/m³, to within about 0.09 from the k-points and how they are summed.", "In meV per magnetic atom, the energy along a less that along c is made of +0.71 from spin–orbit coupling in second variation with smearing, +0.01 from removing the smearing and −0.02 from the dipolar fields between the atoms (without a sample's shape). Half the change in each element's spin–orbit energy is Ni +0.00, Mn +0.10, Sn −0.06, Te +0.66. That splits what two elements cause together equally between them, and would add up to the first part if second order were exact.", "Orbital moments are means over a site's atoms, projected on orthogonalised (Löwdin) atomic orbitals, in second variation, and positive where parallel to the atom's spin.", "The dipolar part is summed over the spin density of the run without spin–orbit coupling. It leaves out each atom's field on itself, taking an atom to be all the points that lie nearest to it.", "In its projected form, r²SCAN sees the spin density only along the direction that is being tested, so a tilt of the spins away from that direction has no exchange field. Symmetry lets the spins cant when they lie along some of these directions. The projected form leaves out the energy of that canting, which can exceed the whole anisotropy, and reverse its sign.", "The finest k-mesh has 3,888 points. The directions' energies are summed on it by tetrahedra, which have no smearing but converge more slowly with the k-mesh. The density, the spin and orbital moments and the elements' shares have a Gaussian smearing of 0.1 eV. The PAW data and the cutoff, of 528 eV, are the defaults of the DFT code.", "The remaining notes are on the crystal's structure and ground state.", "The crystal's relaxation moved far from the starting structure.", "The crystal's strongest bonds, judged by their lengths, formed layers before its relaxation, and now form a three-dimensional network."]}, "run_times": {"this_property": ["r²SCAN single point (12 atoms, 144 k-points, spin-polarised): 25 s on 8 vCPUs (Intel Xeon).", "NumPy and SciPy, dipolar sum over the spin density: 8 s on 8 vCPUs (Intel Xeon).", "r²SCAN single point with force-theorem magnetic anisotropy, continued from the converged state, 2 runs (12 atoms, 144 k-points, spin-polarised): 3.5 min (1,152-point k-mesh for the non-self-consistent bands) and 7.2 min (3,888-point k-mesh for the non-self-consistent bands) on 8 vCPUs (Intel Xeon).", "Together these used 90 vCPU-minutes."]}}